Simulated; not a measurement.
{"formula": "Ca2CrVO7", "space_group": "Cm", "property": "surface energy and band edges", "of": {"face": "(0 1 0)", "termination": "Ca, with 2 O at 0.44 Å beneath it as cut"}, "method": {"name": "r²SCAN+U (U = 1 eV on Cr and 1 eV on V) on a slab, with HSE06 for the band edges that are marked so", "program": "dft", "known_error": "Magnets with a gap are untested, and on ten faces of other crystals ionisation energies were on average 0.8 eV too low in r²SCAN and 0.4 eV off in HSE06, and up to 1.7 and 1.1 too low. No slab in those tests had a U."}, "notes": ["The slab was started in the crystal's magnetic order, and no other was tried at the face.", "The band edges are the crystal's own, and leave out the face's states in the gap.", "The moments are sizes, for each element's outermost atoms, however deep those lie. Each is within a sphere whose radius is about 0.4 of its atom's shortest bond, so a change in that bond at the face changes the value by that alone.", "The cut breaks 11.5 Ca–O (2.32 to 2.34 Å) bonds per nm², for the two new faces together.", "The slab is bare and stoichiometric. A learned potential (PET-OMat) chose its cut and starting positions, from which r²SCAN+U relaxed it, with its middle held. A reconstruction may have been missed.", "The remaining notes are on the crystal's structure and ground state.", "r²SCAN+U can choose the wrong magnetic order, or give one to a crystal that really has none."], "caution": "Some of these results are doubtful; see the notes after them.", "values": {"surface_energy_J_per_m2": 0.73, "ionisation_energy_eV": 4.1, "electron_affinity_eV": 3.51, "ionisation_energy_hse06_eV": 5.27, "electron_affinity_hse06_eV": 3.0, "gap_at_face_eV": 0.34, "filled_surface_states_above_valence_top_eV": 0.25, "tensile_surface_stress_averaged_over_directions_N_per_m": 0.2, "outer_atoms_move_out_from_slab_middle_A": {"Ca": -0.29}, "moment_within_spheres_of_topmost_atoms_μB": {"Cr": 0.74}, "their_moment_within_spheres_in_the_crystal_μB": {"Cr": 0.76}}, "structure": {"cell": {"a": 7.193, "b": 9.232, "c": 4.946, "beta": 101.7}, "sites": [["Ca", "4b", 0, 0.1969, 0], ["Cr", "2a", 0.2704, 0, 0.5884], ["V", "2a", 0.7221, 0, 0.4153], ["O", "2a", 0.1197, 0, 0.2867], ["O", "2a", 0.4969, 0, 0.5042], ["O", "2a", 0.8853, 0, 0.7145], ["O", "4b", 0.2418, 0.3495, 0.226], ["O", "4b", 0.2611, 0.1479, 0.7846]], "relaxed_in": "r²SCAN+U (U = 1 eV on Cr and 1 eV on V)", "starting_structure": "a calculated one from the Open Quantum Materials Database", "slab": {"atoms": 55, "thickness_A": 23.1, "surface_cell": {"a": 4.95, "b": 7.19, "gamma": 78.3}}}, "ground_state": {"method": "r²SCAN+U", "program": "dft", "energy_above_hull_meV_per_atom": 53, "magnetic_order": "ferromagnetic", "kind_of_order_is_decided_in_this_method": false}, "notes_on_the_results": {"notes": ["Those differ slightly, which adds to the error of any difference between the runs, and can by itself fail a check.", "In HSE06 the crystal and the slab may have their open shells in different states, so its band edges are less sure.", "In the slab's middle, the orbitals that have a U started from the crystal's own filling. Near its faces they went on from a thinner slab's, which had started from that too. The free atoms were slightly shaken. Some or all of the outer Cr ions ended in another filling than the crystal's. The outer ions' other fillings weren't searched, and one may lie lower.", "The remaining notes are on the crystal's structure and ground state.", "The magnetic order is undecided, since the lowest states are too close to rank with confidence.", "The gap depends on the order: in r²SCAN+U and on the same k-points, another state, with opposed spins and no net moment, has a gap that is 0.23 eV wider.", "In our tests on oxides of tetravalent or pentavalent Cr, so narrow a gap in r²SCAN with a U was typically a quarter of HSE06's. So it may be several times too narrow, though the only one that we could set against measurement was too wide."]}, "run_times": {"this_property": ["The learned potential PET-OMat, first guess at the structure, which DFT may not use (11 atoms): 6 s on 4 vCPUs (AMD EPYC).", "The learned potential PET-OMat, screening and relaxations of candidate slabs, 5 runs (at most 96 atoms): from 73 s (1 face) to 8.0 min (14 faces) on 16 vCPUs (AMD EPYC), summing to 15 min.", "r²SCAN+U single point, 27 runs (spin-polarised): from 18 s (11 atoms, 176 k-points) to 30 min (88 atoms, 48 k-points, cell with vacuum) on 16 vCPUs (Intel Xeon), summing to 3.6 h.", "r²SCAN+U single point (33 atoms, 30 k-points, spin-polarised, cell with vacuum): 3.3 min on 16 vCPUs (Intel Xeon).", "r²SCAN+U single point (88 atoms, 48 k-points, spin-polarised, cell with vacuum): 56 min on 32 vCPUs (Intel Xeon).", "r²SCAN+U relaxation in a fixed cell, 16 runs (spin-polarised): from 32 s (11 atoms, 192 k-points, 6 steps) to 30 min (88 atoms, 24 k-points, cell with vacuum, 12 steps) on 16 vCPUs, summing to 2.6 h.", "r²SCAN+U single point with band energies, 4 runs (spin-polarised, cell with vacuum): from 4.1 min (55 atoms, 24 k-points, bands at 29 k-points) to 28 min (88 atoms, 48 k-points, bands at 17 k-points) on 16 vCPUs (Intel Xeon), summing to 67 min.", "r²SCAN+U single point with band energies, 2 runs (11 atoms, bands at 1 k-point, spin-polarised): 19 s (54 k-points) and 31 s (135 k-points) on 4 vCPUs (Intel Xeon).", "HSE06 single point with band energies (11 atoms, 54 k-points, bands at 3 k-points, spin-polarised): 52 s on 16 vCPUs (Intel Xeon).", "HSE06 single point, 2 runs (spin-polarised, cell with vacuum): 29 min (33 atoms, 12 k-points) and 2.7 h (44 atoms, 9 k-points) on 16 vCPUs (Intel Xeon).", "HSE06 single point, unfinished (55 atoms, 6 k-points, spin-polarised, cell with vacuum): 5.0 h on 16 vCPUs (Intel Xeon).", "Together these used 283 vCPU-hours.", "These runs were for 8 cuts of its faces together."]}}